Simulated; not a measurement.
{"formula": "SrY2Si3O10", "space_group": "P-1", "property": "Seebeck coefficient against doping and temperature", "of": {"carriers": "holes"}, "method": {"name": "Boltzmann equation at a constant relaxation time, on r²SCAN's bands with spin–orbit coupling", "program": "The DFT code and BoltzTraP2 26.3.1", "known_error": "In our only tests with gaps over 1 eV in r²SCAN, on three oxides and TiCoSb, whose gaps reach 2.2 eV, it fell short of all 14 measured coefficients, typically by a third. Our checks add no k-points between the lines that a note describes, so a value can occasionally be off by several times what they show, above all where many bands cross near an edge, as in a supercell."}, "notes": ["Each mass is that of one parabolic band with as many holes and the same conductivity or Seebeck coefficient.", "The values without an axis are for grains of all orientations side by side. In so low a symmetry the axes are the conductivity's principal ones, which are found anew at each doping and temperature.", "While one sign of carrier conducts, the coefficient depends on how the relaxation time changes with energy, and not on its length. The second set of values has scattering in proportion to the density of states, which in doped crystals missed measurements by more, nearly always falling short, and sometimes had the wrong sign.", "Doping only moves the Fermi level in the static crystal's bands, which is crude at 10²¹ per cm³. Phonon drag and polarons are left out, and whether the crystal can be so doped or so heated isn't calculated.", "The remaining notes are on the crystal's structure and ground state.", "The gap in r²SCAN is typically 20 to 30% too narrow, by our tests."], "caution": "Some of these results are doubtful; see the notes after them.", "values": {"net_doping_per_cm3": [1e+18, 1e+19, 1e+20, 1e+21], "seebeck_coefficient_microvolt_per_K": {"300 K": [718, 520, 321, 122], "600 K": [782, 583, 385, 190], "900 K": [825, 626, 428, 232]}, "seebeck_coefficient_with_scattering_by_density_of_states_microvolt_per_K": {"300 K": [703, 505, 307, 105], "600 K": [756, 558, 359, 160], "900 K": [798, 600, 402, 204]}, "seebeck_coefficient_by_axis_microvolt_per_K": {"best conducting": {"300 K": [714, 516, 317, 111], "600 K": [766, 567, 369, 170], "900 K": [806, 607, 409, 212]}, "second": {"300 K": [710, 512, 320, 202], "600 K": [849, 650, 452, 254], "900 K": [870, 671, 473, 273]}, "third": {"300 K": [766, 567, 366, 119], "600 K": [793, 594, 397, 208], "900 K": [858, 660, 462, 270]}}, "conductivity_over_relaxation_time_1e18_per_ohm_m_s": {"300 K": [0.0038, 0.038, 0.37, 3.1], "600 K": [0.0023, 0.023, 0.23, 2.1], "900 K": [0.0017, 0.017, 0.16, 1.5]}, "conductivity_over_relaxation_time_by_axis_1e18_per_ohm_m_s": {"best conducting": {"300 K": [0.0093, 0.092, 0.91, 7.6], "600 K": [0.0052, 0.052, 0.52, 4.4], "900 K": [0.0034, 0.034, 0.34, 3.0]}, "second": {"300 K": [0.0012, 0.012, 0.12, 1.1], "600 K": [0.0012, 0.012, 0.12, 1.2], "900 K": [0.0011, 0.011, 0.11, 1.1]}, "third": {"300 K": [0.00092, 0.0092, 0.092, 0.75], "600 K": [0.00064, 0.0064, 0.063, 0.56], "900 K": [0.0005, 0.005, 0.05, 0.47]}}, "fermi_level_below_the_valence_band_top_eV": {"300 K": [-0.17, -0.11, -0.05, 0.03], "600 K": [-0.39, -0.27, -0.15, -0.02], "900 K": [-0.62, -0.45, -0.27, -0.08]}, "conductivity_mass_in_electron_masses": {"300 K": [7.4, 7.4, 7.5, 9.0], "600 K": [12, 12, 12, 14], "900 K": [17, 17, 17, 19]}, "seebeck_mass_in_electron_masses": {"300 K": [5.7, 5.7, 5.6, 4.6], "600 K": [4.7, 4.7, 4.6, 4.4], "900 K": [4.3, 4.3, 4.3, 4.2]}, "highest_power_factor_over_relaxation_time_1e10_W_per_m_K2_s": {"300 K": 5.8, "600 K": 7.4, "900 K": 8.2}, "doping_at_that_power_factor_per_cm3": {"300 K": 5e+20, "600 K": 1e+21, "900 K": 1e+21}, "seebeck_coefficient_at_that_power_factor_microvolt_per_K": {"300 K": 188, "600 K": 190, "900 K": 232}, "gap_of_these_bands_eV": 5.75}, "structure": {"cell": {"a": 6.763, "b": 6.901, "c": 9.281, "alpha": 72.31, "beta": 86.39, "gamma": 88.05}, "sites": [["Sr", "2i", 0.0977, 0.4057, 0.3179], ["Y", "2i", 0.3406, 0.237, 0.6903], ["Y", "2i", 0.3609, 0.7458, 0.9927], ["Si", "2i", 0.1651, 0.8583, 0.3319], ["Si", "2i", 0.1726, 0.2272, 0.0412], ["Si", "2i", 0.3791, 0.755, 0.6273], ["O", "2i", 0.0303, 0.2781, 0.618], ["O", "2i", 0.0329, 0.7088, 0.0371], ["O", "2i", 0.1153, 0.0855, 0.2195], ["O", "2i", 0.2397, 0.8859, 0.4883], ["O", "2i", 0.2698, 0.5445, 0.7169], ["O", "2i", 0.3184, 0.3994, 0.0656], ["O", "2i", 0.3226, 0.1029, 0.9546], ["O", "2i", 0.3308, 0.7427, 0.2506], ["O", "2i", 0.3862, 0.8945, 0.7404], ["O", "2i", 0.4116, 0.2929, 0.4482]], "relaxed_in": "r²SCAN", "starting_structure": "a measured one from the Crystallography Open Database"}, "ground_state": {"method": "r²SCAN", "program": "dft", "energy_above_hull_meV_per_atom": 0, "magnetic_order": "none"}, "notes_on_the_results": {"notes": ["The holes are so heavy that they may hop rather than move in bands, which the calculation assumes.", "The bands have a gap of 5.75 eV, against a gap of 5.75 eV without spin–orbit coupling.", "Within 0.3 eV of their top, the valence bands have maxima at the zone-boundary point k = (0.5, 0.5, 0) (one valley), at the zone-boundary point k = (0.5, 0, 0) (one valley, 0.16 eV lower), at the zone-boundary point k = (0.5, 0, 0.5) (one valley, 0.23 eV lower) and at the zone-boundary point k = (0.5, 0, 0.5) (one valley, 0.30 eV lower). Here k is in the reciprocal axes of the conventional cell. Valleys with a barrier of under 15 meV between them count as one. Where two bands cross, the interpolation can make the crossing look like a valley.", "The sums count the calculated bands' states within 1.2 eV of the band edges, with BoltzTraP2's limit on the Fermi function's argument (fd._FD_XMAX) set to 60. For the second set, our script finds the mean squared velocity at each energy in bins of 0.005 meV, on up to eight randomly shifted k-meshes.", "BoltzTraP2 interpolated the bands from 658 k-points that symmetry leaves distinct, and misses further points near the edges by about 2 meV. The crystal's lattice planes lie up to 8.8 Å apart, so each k-point near a band edge was put on a line of 16 across the zone, at right angles to those planes. As a check, the sums were repeated with lines of half as many, and with a Fourier series that is smoother from one line to the next, each time with other random shifts. That changes the given tables of Seebeck coefficients and conductivities by 3% or less, with a coefficient's size taken as at least 86 μV/K and at most 500.", "The highest power factor is sought among the dopings of 10¹⁷ to 10²¹ per cm³ that give the coefficient the carriers' own sign, and leave the Fermi level within 0.5 eV of the gap. At 600 and 900 K it is still rising at one of those limits."]}, "run_times": {"this_property": ["r²SCAN+SOC single point with band energies, 3 runs (32 atoms, 24 k-points): from 30 s (bands at 20 k-points) to 1.7 min (bands at 120 k-points) on 16 vCPUs (AMD EPYC), summing to 3.1 min.", "r²SCAN+SOC single point with band energies, 3 runs (32 atoms, 24 k-points): from 2.7 min (bands at 167 k-points) to 6.5 min (bands at 168 k-points) on 16 vCPUs (Intel Xeon), summing to 15 min.", "BoltzTraP2, band interpolation and Boltzmann transport, 3 runs (32 atoms, 23 bands): from 25 s to 27 s (both of those: 658 irreducible k-points) on 4 vCPUs (AMD EPYC), summing to 77 s.", "BoltzTraP2, band interpolation and search for valleys (32 atoms, 23 bands, 161 irreducible k-points): 3 s on 4 vCPUs (AMD EPYC).", "Together these used 4.9 vCPU-hours."]}}